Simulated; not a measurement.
{"series": "A metal's adatom takes a ligand from the terrace and desorbs (the metal and its face: Ru on Ru(0001); the atoms of that element that it already has: 1; its other ligands, which are O atoms: 2; the atoms of that element on the cell's terrace: 4)", "what_changes": "the element that it takes", "about": "These values are gathered from the members' own records, and the series may have further members that aren't given here. A pair of members is compared in the methods that have both. The methods disagree on it if two put it in opposite orders, each by more than any stated margin, and it's otherwise too close to tell if one is within that margin. Signs are counted likewise. A percentage is null where the mean size is within the margin. Agreement between methods doesn't show that they're right.", "quantities": [{"quantity": "the barrier to the ligand's uptake, from the lowest earlier minimum, in eV", "methods_and_checks": ["Plane-wave PAW DFT on slabs in the DFT code, with no zero-point terms. A learned potential proposed the structures, r²SCAN+rVV10 converged them, and any other method is a single point on those. This sort of step hasn't been checked against measurements. In a related check of 14 measured bonds of H, O, Cl and I atoms to metals, r²SCAN+rVV10 overbound by a mean 12% (28% in the four with a halogen), where RPBE erred by 5%. RPBE has no dispersion term, so can put a state that dispersion binds, as it does a large adsorbed molecule, far too high. The methods' agreement is therefore also counted without it. Each member's path starts from just one arrangement. So a difference of several tenths of an eV, or as much as a barrier itself, may only reflect the side from which the ligand comes, or a missed path."], "members": [{"member": "F", "note": "Its own record lists a doubt. The barrier counts from before a move of 3.5 Å to the path's start, whose own saddle wasn't located. Its path ends 0.18 eV above the lowest adsorbed product found. ", "r²SCAN+rVV10": 0.78, "rev-vdW-DF2": 0.77, "RPBE": 0.56}, {"member": "Cl", "note": "Its own record lists a doubt. One of its adsorbed product's ligands still sits in a hollow of the terrace. The barrier counts from before a move of 3.9 Å to the path's start, whose own saddle wasn't located. Its path ends 0.29 eV above the lowest adsorbed product found. ", "r²SCAN+rVV10": 0.5, "rev-vdW-DF2": 0.53, "RPBE": 0.66}], "agreement": {"margin": 0.03, "all methods but RPBE": {"on_each_member's_sign": {"agree": 2, "disagree": 0}, "on_each_pair's_order": {"agree": 1, "disagree": 0}}, "all methods": {"on_each_member's_sign": {"agree": 2, "disagree": 0}, "on_each_pair's_order": {"agree": 0, "disagree": 1}}, "rev-vdW-DF2 against r²SCAN+rVV10": {"on_each_member's_sign": {"agree": 2, "disagree": 0}, "on_each_pair's_order": {"agree": 1, "disagree": 0}, "mean_difference": 0.01, "mean_absolute_difference_as_percent_of_the_mean_size": 3.1, "mean_absolute_difference_in_changes_between_members_as_percent_of_their_mean_size": 14.3}, "RPBE against r²SCAN+rVV10": {"on_each_member's_sign": {"agree": 2, "disagree": 0}, "on_each_pair's_order": {"agree": 0, "disagree": 1}, "mean_difference": -0.03, "mean_absolute_difference_as_percent_of_the_mean_size": 29.7, "mean_absolute_difference_in_changes_between_members_as_percent_of_their_mean_size": 135.7}}}, {"quantity": "the reaction energy of the ligand's uptake, to the lowest adsorbed product found, in eV", "methods_and_checks": ["Plane-wave PAW DFT on slabs in the DFT code, with no zero-point terms. A learned potential proposed the structures, r²SCAN+rVV10 converged them, and any other method is a single point on those. This sort of step hasn't been checked against measurements. In a related check of 14 measured bonds of H, O, Cl and I atoms to metals, r²SCAN+rVV10 overbound by a mean 12% (28% in the four with a halogen), where RPBE erred by 5%. RPBE has no dispersion term, so can put a state that dispersion binds, as it does a large adsorbed molecule, far too high. The methods' agreement is therefore also counted without it."], "members": [{"member": "F", "note": "Its own record lists a doubt. r²SCAN+rVV10 chose that product, and in RPBE the path's end is lower.", "r²SCAN+rVV10": 0.29, "rev-vdW-DF2": 0.45}, {"member": "Cl", "note": "Its own record lists a doubt. One of its adsorbed product's ligands still sits in a hollow of the terrace.", "r²SCAN+rVV10": -0.03, "rev-vdW-DF2": 0.03, "RPBE": 0.13}]}, {"quantity": "the desorption energy of the lowest adsorbed product found, in eV", "methods_and_checks": ["Plane-wave PAW DFT on slabs in the DFT code, with no zero-point terms. A learned potential proposed the structures, r²SCAN+rVV10 converged them, and any other method is a single point on those. This sort of step hasn't been checked against measurements. In a related check of 14 measured bonds of H, O, Cl and I atoms to metals, r²SCAN+rVV10 overbound by a mean 12% (28% in the four with a halogen), where RPBE erred by 5%. RPBE has no dispersion term, so can put a state that dispersion binds, as it does a large adsorbed molecule, far too high. The methods' agreement is therefore also counted without it."], "members": [{"member": "F", "note": "Its own record lists a doubt. r²SCAN+rVV10 chose that product, and in RPBE the path's end is lower.", "r²SCAN+rVV10": 5.24, "rev-vdW-DF2": 4.53, "RPBE": 2.75}, {"member": "Cl", "note": "Its own record lists a doubt. One of its adsorbed product's ligands still sits in a hollow of the terrace.", "r²SCAN+rVV10": 6.14, "rev-vdW-DF2": 5.44, "RPBE": 3.31}], "agreement": {"margin": 0.03, "all methods but RPBE": {"on_each_member's_sign": {"agree": 2, "disagree": 0}, "on_each_pair's_order": {"agree": 1, "disagree": 0}}, "all methods": {"on_each_member's_sign": {"agree": 2, "disagree": 0}, "on_each_pair's_order": {"agree": 1, "disagree": 0}}, "rev-vdW-DF2 against r²SCAN+rVV10": {"on_each_member's_sign": {"agree": 2, "disagree": 0}, "on_each_pair's_order": {"agree": 1, "disagree": 0}, "mean_difference": -0.705, "mean_absolute_difference_as_percent_of_the_mean_size": 12.4, "mean_absolute_difference_in_changes_between_members_as_percent_of_their_mean_size": 1.1}, "RPBE against r²SCAN+rVV10": {"on_each_member's_sign": {"agree": 2, "disagree": 0}, "on_each_pair's_order": {"agree": 1, "disagree": 0}, "mean_difference": -2.66, "mean_absolute_difference_as_percent_of_the_mean_size": 46.7, "mean_absolute_difference_in_changes_between_members_as_percent_of_their_mean_size": 37.8}}}, {"quantity": "the reaction energy, to the product in the gas, in eV", "methods_and_checks": ["Plane-wave PAW DFT on slabs in the DFT code, with no zero-point terms. A learned potential proposed the structures, r²SCAN+rVV10 converged them, and any other method is a single point on those. This sort of step hasn't been checked against measurements. In a related check of 14 measured bonds of H, O, Cl and I atoms to metals, r²SCAN+rVV10 overbound by a mean 12% (28% in the four with a halogen), where RPBE erred by 5%. RPBE has no dispersion term, so can put a state that dispersion binds, as it does a large adsorbed molecule, far too high. The methods' agreement is therefore also counted without it."], "members": [{"member": "F", "note": "Its own record lists a doubt.", "r²SCAN+rVV10": 5.53, "rev-vdW-DF2": 4.98, "RPBE": 3.32}, {"member": "Cl", "note": "Its own record lists a doubt. One of its adsorbed product's ligands still sits in a hollow of the terrace.", "r²SCAN+rVV10": 6.11, "rev-vdW-DF2": 5.47, "RPBE": 3.45}], "agreement": {"margin": 0.03, "all methods but RPBE": {"on_each_member's_sign": {"agree": 2, "disagree": 0}, "on_each_pair's_order": {"agree": 1, "disagree": 0}}, "all methods": {"on_each_member's_sign": {"agree": 2, "disagree": 0}, "on_each_pair's_order": {"agree": 1, "disagree": 0}}, "rev-vdW-DF2 against r²SCAN+rVV10": {"on_each_member's_sign": {"agree": 2, "disagree": 0}, "on_each_pair's_order": {"agree": 1, "disagree": 0}, "mean_difference": -0.595, "mean_absolute_difference_as_percent_of_the_mean_size": 10.2, "mean_absolute_difference_in_changes_between_members_as_percent_of_their_mean_size": 15.5}, "RPBE against r²SCAN+rVV10": {"on_each_member's_sign": {"agree": 2, "disagree": 0}, "on_each_pair's_order": {"agree": 1, "disagree": 0}, "mean_difference": -2.44, "mean_absolute_difference_as_percent_of_the_mean_size": 41.8, "mean_absolute_difference_in_changes_between_members_as_percent_of_their_mean_size": 77.6}}}]}